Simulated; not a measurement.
{"formula": "TlBa2LaCu2O7", "space_group": "Pmm2", "property": "effective masses", "method": {"name": "r²SCAN without spin–orbit coupling or phonons, as the bare bands' conductivity masses, averaged over each edge's carriers at 300 K", "program": "The DFT code and BoltzTraP2 26.3.1", "known_error": "We have no test on magnets, whose masses depend strongly on the functional."}, "notes": ["A carrier's mass is the harmonic mean over directions.", "The distance to the next band is the least at one k-point, among the states within 0.1 eV of the edge.", "Spin–orbit coupling on its heavy atoms can change the masses markedly.", "The moments are held in their order, which a real crystal may have lost at 300 K. Another order, even of nearly the same energy, can halve or double a heavy mass.", "Values are capped at 50 mₑ. A heavier mass is only rough, and the interpolation's noise can make it far too light.", "The remaining notes are on the crystal's structure and ground state.", "r²SCAN can choose the wrong magnetic order, or give one to a crystal that really has none."], "caution": "Some of these results are doubtful; see the notes after them.", "values": {"electron_mass_mₑ": 0.95, "electron_masses_by_direction_mₑ": {"along a": 0.61, "along c": 0.66, "along b": "over 50"}, "electron_density_of_states_mass_mₑ": 2.3, "effective_density_of_conduction_states_at_300_K_per_cm3": 9e+19, "distance_to_the_next_conduction_band_of_its_spin_eV": 0.0, "hole_mass_mₑ": 0.6, "hole_masses_by_direction_mₑ": {"along c": 0.39, "along a": 0.4, "along b": "over 50"}, "hole_density_of_states_mass_mₑ": 3.1, "effective_density_of_valence_states_at_300_K_per_cm3": 1.3e+20, "distance_to_the_next_valence_band_of_its_spin_eV": 0.0}, "structure": {"cell": {"a": 3.906, "b": 12.648, "c": 3.933}, "sites": [["Tl", "1a", 0, 0, 0], ["Ba", "2h", 0.5, 0.2039, 0.4414], ["La", "1d", 0.5, 0.5, 0.4418], ["Cu", "2g", 0, 0.3603, 0.9411], ["O", "1c", 0.5, 0, 0.3226], ["O", "2g", 0, 0.1654, 0.9241], ["O", "2g", 0, 0.3746, 0.441], ["O", "2h", 0.5, 0.3754, 0.9426]], "relaxed_in": "r²SCAN", "starting_structure": "a calculated one from the Materials Project"}, "ground_state": {"method": "r²SCAN", "program": "dft", "energy_above_hull_meV_per_atom": 0, "magnetic_order": "antiferromagnetic"}, "notes_on_the_results": {"notes": ["Electrons: 0.61 mₑ along a, 0.66 along c and 240 along b, with a harmonic mean of 0.95. Their density-of-states mass, with all bands and valleys, is 2.35 mₑ. At the edge's own wavevector, the next band of its spin lies 0.01 eV higher. Among the states within 0.1 eV of the edge, that vertical distance falls to zero.", "Holes: 0.39 mₑ along c, 0.40 along a and over 2100 along b, with a harmonic mean of 0.60. Their density-of-states mass, with all bands and valleys, is 3.06 mₑ. At the edge's own wavevector, the next band of its spin lies 0.02 eV lower. Among the states within 0.1 eV of the edge, that vertical distance falls to zero.", "The gap of these bands, 0.38 eV, is well under HSE06's, 2.55, but HSE06 can overstate the gaps of such compounds, so either may be the nearer.", "The magnetic cell is twice as large as the crystal's primitive cell. That folds the bands, so the next band can be the same one, brought from another wavevector.", "The remaining notes are on the crystal's structure and ground state.", "Without a U, the gap in r²SCAN of a compound with moments on an open d shell can be several times too narrow."]}, "run_times": {"this_property": ["r²SCAN single point with band energies, 7 runs (26 atoms, 100 k-points, spin-polarised): from 21 s (bands at 2 k-points) to 7.9 min (bands at 320 k-points) on 16 vCPUs, summing to 19 min.", "BoltzTraP2, band interpolation and Boltzmann transport (26 atoms, 10 bands, 669 irreducible k-points): 15 s on 4 vCPUs (AMD EPYC).", "Together these used 5.0 vCPU-hours."]}}